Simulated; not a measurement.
{"subject": "Segregation of Pt to the coincidence interface of Ru(0001) with bcc Ta(110)", "series": ["Guests at the coincidence interface of Ru(0001) with bcc Ta(110), in which the guest changes", "Pt at the interfaces of Ru (hcp), in which the other material or the faces that meet changes"], "method": "Plane-wave PAW r²SCAN, at a cutoff of 570 eV, with no spin–orbit coupling, zero-point energy or entropy. The periodic cell has 124 sites and one guest for every 0.76 nm² of the interface, 8.1 Å from its images. Its size is fixed, and its second interface, whose atoms are held, is 15.1 Å away across the Ru. The learned potential PET-MAD proposed forms at the interface from 27 starts. r²SCAN relaxed 7 of those forms, mostly the likeliest to be lowest. The perfect crystal, in a cell of 96 sites, was searched likewise. The starts had the guest both on sites and in holes, and an atom that it replaces goes to the perfect crystal. A guest beside a vacancy wasn't tried, and a large one may lie lower there. Nor was it tried on the sites of the Ta or inside that, where it may lie lower. Relaxations ran to 0.015 eV/Å, looser than the program's default, on 5 k-points with a Gaussian smearing of 0.25 eV. Each energy is a single point on 31 k-points, at a smearing of 0.15 eV, with a search for lower electronic states, extrapolated to no smearing. In those the program solves a few k-points and interpolates to the rest, which isn't its default, and the search's trials take a coarser mesh. The other cells' meshes are about as dense. The other methods are such single points on r²SCAN's lowest structures, scaled to their own volume of Ru: PBEsol (360 eV, lengths × 0.9954) and RPBE (360 eV, lengths × 1.0116). Neighbours are an element's atoms up to 1.25 times as far as its nearest. A segregation energy is a form's energy less that of the guest's lowest form in the perfect crystal, so a negative one means that the interface binds it. Whether the guest would dissolve or precipitate isn't tested.", "known_errors": "In our tests on 6 cases at interfaces, twice the area moved the lowest segregation energy by 0.04 eV on average (8% of the mean size, and at most 0.11 eV), and the change in the work of separation by 0.07 eV on average (8% of the mean size, and at most 0.18 eV). Harder searches on other potentials found a form over 0.05 eV lower, in the bulk or at the interface, in none of 20 random cases, and on the faces in 4 of 20. None of those tests had a compound wire or SiO2. ", "lab_check": "Too few measurements could be compared to pass or fail our segregation energies at interfaces. Against the only one, a loosely measured enthalpy at Al's interface with Al₂O₃, r²SCAN bound the guest too weakly, by 57% of the measured size.", "clean_interface": {"method": "r²SCAN", "surface_cells_of_wire_and_partner": [6, 5], "angle_between_their_shortest_lattice_vectors_deg": 19.5, "wire_strain_percent": 0, "partner_principal_strains_percent": [0.2, -1.8], "wire_thickness_A": 15.1, "partner_thickness_A": 9.4, "wire_atoms_in_a_full_layer": 12, "wire_atoms_added_at_the_interface": 0, "wires_outer_layers": [{"atoms": 12, "spacing_from_the_partners_first_layer_A": 2.3}], "pairs_across_the_interface": {"Ru-Ta": {"shortest_A": 2.49, "within_3.79_A": {"pairs_per_nm2": 57.9, "mean_A": 3.06}}}, "work_of_separation_J_m2": 5.22, "work_of_parting_one_layer_within_the_wire_J_m2": 4.83, "found_by": "learned potentials' searches over translations and the number of the wire's atoms, with the lowest forms relaxed in r²SCAN. The orientation and termination were chosen, and the interface was kept sharp."}, "in_the_perfect_crystal": [{"form": "in place of Ru", "r²SCAN": {"site_without_the_guest": {"neighbours": "12 Ru at a mean 2.67 Å", "Voronoi_volume_A3": 13.5}, "guest_to_neighbours_A": {"Ru": [2.67, 2.67, 2.67, 2.67, 2.67, 2.67, 2.72, 2.72, 2.72, 2.72, 2.72, 2.72]}, "guest_Voronoi_volume_A3": 13.9, "largest_move_of_the_host_A": 0.03, "guest_Bader_charge_e": -0.56}}], "at_the_interface": [{"form": "in place of Ru, 1.1 Å from the plane", "such_places_per_nm2": 2.63, "r²SCAN": {"site_without_the_guest": {"neighbours": "9 Ru at a mean 2.69 Å and 3 Ta at a mean 2.88 Å", "Voronoi_volume_A3": 14.4}, "guest_to_neighbours_A": {"Ru": [2.66, 2.71, 2.71, 2.72, 2.73, 2.75, 2.76, 2.78, 2.8], "Ta": [2.67, 2.81, 3.01]}, "guest_Voronoi_volume_A3": 14.8, "largest_move_of_the_host_A": 0.05, "guest_Bader_charge_e": -0.92, "segregation_energy_eV": -0.5}}, {"form": "in place of Ru, 1.1 Å from the plane", "such_places_per_nm2": 2.63, "r²SCAN": {"site_without_the_guest": {"neighbours": "9 Ru at a mean 2.68 Å and 3 Ta at a mean 2.88 Å", "Voronoi_volume_A3": 14.3}, "guest_to_neighbours_A": {"Ru": [2.66, 2.69, 2.7, 2.7, 2.71, 2.74, 2.75, 2.78, 2.81], "Ta": [2.66, 2.81, 3.06]}, "guest_Voronoi_volume_A3": 14.7, "largest_move_of_the_host_A": 0.06, "guest_Bader_charge_e": -0.9, "segregation_energy_eV": -0.47}}, {"form": "in place of Ru, 1.2 Å from the plane", "such_places_per_nm2": 2.63, "r²SCAN": {"site_without_the_guest": {"neighbours": "9 Ru at a mean 2.69 Å and 3 Ta at a mean 2.88 Å", "Voronoi_volume_A3": 14.2}, "guest_to_neighbours_A": {"Ta": [2.6, 2.94, 3.02], "Ru": [2.6, 2.67, 2.7, 2.71, 2.72, 2.75, 2.79, 2.82, 2.82]}, "guest_Voronoi_volume_A3": 14.7, "largest_move_of_the_host_A": 0.09, "guest_Bader_charge_e": -0.91, "segregation_energy_eV": -0.43}}, {"form": "in place of Ru, 1.2 Å from the plane", "such_places_per_nm2": 2.63, "r²SCAN": {"site_without_the_guest": {"neighbours": "3 Ta at a mean 2.90 Å and 9 Ru at a mean 2.69 Å", "Voronoi_volume_A3": 14.2}, "guest_to_neighbours_A": {"Ta": [2.56, 2.98, 3.1], "Ru": [2.59, 2.69, 2.7, 2.71, 2.71, 2.74, 2.75, 2.79, 2.84]}, "guest_Voronoi_volume_A3": 14.7, "largest_move_of_the_host_A": 0.07, "guest_Bader_charge_e": -0.9, "segregation_energy_eV": -0.41}}, {"form": "in place of Ru, 1.1 Å from the plane (the roomiest site)", "such_places_per_nm2": 2.63, "r²SCAN": {"site_without_the_guest": {"neighbours": "1 Ta at a mean 2.49 Å and 9 Ru at a mean 2.70 Å", "Voronoi_volume_A3": 14.6}, "guest_to_neighbours_A": {"Ta": [2.52], "Ru": [2.67, 2.68, 2.69, 2.7, 2.72, 2.78, 2.78, 2.78, 2.83]}, "guest_Voronoi_volume_A3": 15.1, "largest_move_of_the_host_A": 0.06, "guest_Bader_charge_e": -0.84, "segregation_energy_eV": -0.4}}, {"form": "in place of Ru, 1.2 Å from the plane", "such_places_per_nm2": 2.63, "r²SCAN": {"site_without_the_guest": {"neighbours": "1 Ta at a mean 2.49 Å and 9 Ru at a mean 2.69 Å", "Voronoi_volume_A3": 14.5}, "guest_to_neighbours_A": {"Ta": [2.52], "Ru": [2.67, 2.68, 2.7, 2.7, 2.71, 2.74, 2.74, 2.76, 2.8]}, "guest_Voronoi_volume_A3": 15.0, "largest_move_of_the_host_A": 0.06, "guest_Bader_charge_e": -0.84, "segregation_energy_eV": -0.38}}, {"form": "in place of Ru, 3.3 Å from the plane (the tightest site)", "such_places_per_nm2": 2.63, "r²SCAN": {"site_without_the_guest": {"neighbours": "12 Ru at a mean 2.67 Å", "Voronoi_volume_A3": 13.4}, "guest_to_neighbours_A": {"Ru": [2.65, 2.66, 2.67, 2.67, 2.67, 2.69, 2.7, 2.7, 2.72, 2.73, 2.75, 2.75]}, "guest_Voronoi_volume_A3": 13.9, "largest_move_of_the_host_A": 0.06, "guest_Bader_charge_e": -0.57, "segregation_energy_eV": -0.02}}], "lowest_form": {"segregation_energy_eV": {"r²SCAN": -0.5, "PBEsol": -0.48, "RPBE": -0.46}, "agreement": "The methods agree on the sign. In r²SCAN, PBEsol and RPBE the interface binds the guest. They span 0.04 eV, or 8% of the largest."}, "cohesion": {"method": "The cell is parted between its two materials by 13 Å of vacuum, with a dipole correction, and relaxed. The change in the work of separation is the guest's energy on the faces less that in its lowest form at the interface (Rice and Wang's measure), so a positive one strengthens it and a negative one embrittles it. This is ideal brittle parting, with no plasticity, and it matters only as far as the guest gathers there. r²SCAN relaxed 2 of the potential's forms on the faces. The two materials stay joined at the cell's second interface.", "lab_check": "This sort missed its lab check, of the sign of a guest's effect on adhesion. With the guest in the lowest form that counted on either face, r²SCAN (in some cases r²SCAN+rVV10) had the right sign in 12 of 13 cases where it lowers a measured adhesion, and in 6 of 11 where it raises one (3 of 11 before we found values on oxides' faces unsound, and stopped counting them). With the guest kept on the wire's face those were 9 of 13 and 9 of 11. Most of the measurements are loose, and a bare face can be far more reactive than a real one.", "doubts": ["Some of these results are doubtful; see the notes after them."], "with_the_guest_on_the_face_of_the_wire": {"form": "in place of Ru, in the outermost plane of the face of Ru", "r²SCAN": {"site_without_the_guest": {"neighbours": "9 Ru at a mean 2.66 Å"}, "guest_to_neighbours_A": {"Ru": [2.7, 2.7, 2.7, 2.72, 2.72, 2.73, 2.73, 2.74, 2.74]}, "largest_move_of_the_host_A": 0.04, "guest_Bader_charge_e": -0.6, "change_in_work_function_eV": 0.05, "segregation_energy_eV": -0.71}, "change_in_work_of_separation_eV_per_guest": {"r²SCAN": -0.21, "PBEsol": -0.21, "RPBE": -0.23}}, "with_the_guest_on_the_face_of_the_other_material": {"form": "added, 1.9 Å beyond the outermost plane of the face of Ta", "r²SCAN": {"guest_to_neighbours_A": {"Ta": [2.54, 2.54, 2.88, 2.88]}, "largest_move_of_the_host_A": 0.09, "guest_Bader_charge_e": -1.06, "change_in_work_function_eV": -0.24}}, "notes_on_the_results": {"doubts": ["The clean Ru parts more easily within itself, so this isn't where the joint would break, and its own atoms may also gain by staying on the other face."]}}, "structure": {"about": "The lowest form at the interface, relaxed in r²SCAN, in Å, from the guest outwards. The interface is normal to z.", "cell": [[-4.056, 7.026, 0.0], [-6.76, -7.026, 0.0], [-0.544, -0.341, 24.447]], "atoms": "Pt 0.00 0.00 0.00; Ru -2.65 -0.11 -0.07; Ta 1.46 -0.03 2.23; Ru 1.33 -2.35 -0.10; Ru -1.31 0.75 -2.25; Ru -1.28 2.40 -0.10; Ru 1.54 2.25 -0.08; Ru 1.41 0.73 -2.24; Ru 0.02 -1.60 -2.25; Ru 2.78 -0.11 -0.07; Ru -1.36 -2.45 -0.09; Ta -0.94 -1.43 2.23; Ta -1.57 1.32 2.20; Ta 0.82 2.83 2.22; Ru 0.09 3.06 -2.24; Ru -2.66 -1.62 -2.23; Ru 2.74 -1.61 -2.23; Ta 2.05 -2.90 2.23; Ru 0.05 -0.04 -4.33; Ta -3.98 -0.03 2.20; Ru 0.00 4.58 -0.10; Ta -0.04 0.65 4.57; Ta 3.85 1.32 2.21; Ru -4.00 0.72 -2.23; Ru 2.76 3.09 -2.24; Ru 4.10 0.75 -2.23; Ru -1.27 -3.96 -2.25; Ru 1.41 -3.94 -2.24; Ta -0.54 -4.21 2.22; Ru 0.16 -4.82 -0.10; Ta -3.35 -2.90 2.23; Ru -2.65 -0.04 -4.34; Ru -1.30 2.30 -4.34; Ta 0.50 -2.16 4.60; Ru 1.42 2.29 -4.35; Ru -1.30 -2.39 -4.34; Ru 2.76 -0.04 -4.34; Ru 1.40 -2.38 -4.34; Ta -2.49 -0.73 4.57; Ru -2.60 -4.65 -0.09; Ru 2.66 4.70 -0.09; Ru -5.40 0.00 -0.08; Ta 2.93 -0.74 4.59; Ta 2.37 2.06 4.58; Ta -0.60 3.47 4.58; Ta -3.04 2.06 4.58; Ru 1.37 5.43 -2.23; Ta 0.40 5.61 2.21; Ta -1.95 -3.56 4.58; Ru 0.05 4.64 -4.33; Ru 4.12 2.30 -4.34; Ru 0.06 -4.73 -4.34; Ru -1.30 0.74 -6.48; Ru 1.41 0.74 -6.48; Ru 0.06 -1.60 -6.49; Ru 2.75 4.65 -4.34; Ta 1.86 4.86 4.59; Ta 1.44 -0.06 6.90; Ta -1.01 -1.46 6.92; Ru 0.06 3.08 -6.48; Ru -2.65 -1.60 -6.48; Ta -1.56 1.36 6.92; Ru 2.76 -1.60 -6.48; Ta 0.89 2.74 6.92; Ru -4.00 0.74 -6.48; Ru 2.76 3.08 -6.48; Ru -1.30 -3.95 -6.48; Ru 4.11 0.74 -6.48; Ru 1.41 -3.94 -6.48; Ta 1.95 -2.86 6.92; Ta -3.97 -0.06 6.90; Ta -1.39 -6.38 4.57; Ta 3.85 1.36 6.92; Ta -0.46 -4.29 6.92; Ta -3.46 -2.86 6.91; Ru 1.40 6.99 -4.33; Ru 1.41 5.42 -6.48; Ru 0.06 -0.04 -8.62; Ta 0.35 5.57 6.92; Ru -2.65 -0.03 -8.62; Ru -1.28 2.30 -8.63; Ru -1.29 -2.38 -8.63; Ru 1.41 2.30 -8.63; Ru 2.76 -0.03 -8.62; Ru 1.42 -2.39 -8.62; Ta -0.02 0.65 9.29; Ta 0.39 -2.12 9.28; Ta -2.43 -0.80 9.25; Ta 2.98 -0.80 9.25; Ru 0.07 4.65 -8.62; Ta 2.34 2.06 9.30; Ru 4.12 2.30 -8.63; Ru 0.06 -4.72 -8.63; Ta -0.65 3.39 9.28; Ta -3.07 2.06 9.30; Ta -2.00 -3.63 9.28; Ru 2.77 4.64 -8.62; Ta 1.74 4.90 9.28; Ru 0.09 -1.61 -10.71; Ru -1.30 0.73 -10.74; Ru 1.39 0.75 -10.73; Ru -2.63 -1.59 -10.73; Ru 0.06 3.10 -10.73; Ru 1.41 6.98 -8.62; Ru 2.78 -1.59 -10.73; Ta -1.37 -6.37 9.29; Ru -4.02 0.75 -10.73; Ru 2.78 3.07 -10.73; Ru -1.29 -3.93 -10.73; Ru 4.10 0.73 -10.74; Ru 1.42 -3.96 -10.73; Ru -0.52 -0.42 11.58; Ru 2.13 -0.32 11.54; Ru 0.84 2.02 11.58; Ru -1.78 1.91 11.56; Ru 0.98 -2.79 11.61; Ru -3.28 -0.32 11.54; Ru -1.78 -2.63 11.58; Ru 1.44 5.42 -10.71; Ru 3.62 1.91 11.56; Ru -0.43 4.39 11.58; Ru 2.33 4.24 11.61; Ru 4.88 -0.42 11.58; Ru -0.51 -5.01 11.58"}, "run_times": ["relaxations with the learned potential PET-MAD, which propose the guest's sites, 3 runs (96 to 124 atoms): 106 to 156 s each on 16 vCPUs (AMD EPYC, Intel Xeon).", "r²SCAN relaxation, 4 runs (96 to 97 atoms): 98 to 695 s each on 8 vCPUs (AMD EPYC).", "r²SCAN single point, with a search for lower electronic states, in the DFT code (96 atoms): 32 s on one H200.", "r²SCAN single point, with a search for lower electronic states, in the DFT code, 9 runs (96 to 124 atoms): 1,062 to 1,816 s each on 16 vCPUs (AMD EPYC, AMD EPYC 9755, Intel Xeon).", "PBEsol stresses of the perfect crystal, for its lattice, in the DFT code (2 atoms): 13 s on 16 vCPUs (AMD EPYC).", "PBEsol single point, with a search for lower electronic states, in the DFT code, 2 runs (96 atoms): 268 to 283 s each on 8 vCPUs (AMD EPYC).", "RPBE stresses of the perfect crystal, for its lattice, in the DFT code (2 atoms): 13 s on 16 vCPUs (AMD EPYC).", "RPBE single point, with a search for lower electronic states, in the DFT code, 2 runs (96 atoms): 371 to 461 s each on 8 vCPUs (AMD EPYC).", "r²SCAN relaxation, in which at least one calculation stopped for want of memory, 9 runs: 455 to 996 s each on 8 vCPUs (AMD EPYC, AMD EPYC 9755, Intel Xeon).", "r²SCAN relaxation, 9 runs (124 atoms): 313 to 642 s each on 16 vCPUs (AMD EPYC, Intel Xeon).", "PBEsol single point, with a search for lower electronic states, in the DFT code, 5 runs (124 to 125 atoms): 23 to 36 s each on one H100.", "RPBE single point, with a search for lower electronic states, in the DFT code, 5 runs (124 to 125 atoms): 24 to 39 s each on one H100.", "r²SCAN relaxation, 4 runs (124 to 125 atoms): 19 to 32 s each on one H100.", "r²SCAN single point, with a search for lower electronic states, in the DFT code, 3 runs (124 to 125 atoms): 103 to 115 s each on one H100."]}